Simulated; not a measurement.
{"material": "amorphous Hf₆₉Si₂₃Y₈ oxide", "family": "amorphous high-κ oxides", "design": {"base": "Hf", "second": "Y", "second_percent": 8, "third": "Si", "third_percent": 23, "fourth": null, "fourth_percent": 0, "nitrogen": 0}, "nominal_atomic_percent": {"Hf": 23.31, "O": 66.22, "Si": 7.77, "Y": 2.7}, "method": "One cell of this glass, which learned potentials quenched from the melt and DFT then relaxed. One cell's values scatter about the glass's. Springs kept the hot anions from pairing. So fast a quench leaves more disorder than a real glass has, and the composition may really crystallise or unmix. VASP then calculated the cells in r²SCAN+rVV10 at one k-point, without spin. A cell counts as relaxed if no force is over 0.15 eV/Å. A learned potential proposes how the ions follow a strain or a field, and directions in which it slides are pinned. That can leave one cell's modulus a fifth too high. The moduli are Voigt's averages, an upper bound. Neighbours are counted within 1.32 times the cation's usual distance to its three nearest anions, and their means are over the cations. The mean bond length averages each kind of bond's median. The formation energy is from the elements' crystals and molecules, whose runs had their own cutoff and k-meshes, with no correction. The electrons' responses are plain r²SCAN's. The spectrum is of independent electrons on a finer mesh, with the empty bands raised by HSE06's shift. Tauc's line is fitted where α is 30,000 to 200,000 per cm, and no gap is given where it ends well below the cells' lowest transitions. The index is at 633 nm, from ε∞ in a finite field, with that spectrum's dispersion.", "check_against_measurements": {"summary": "Against measurements on dense films and bulk glasses of oxides and oxynitrides, this method's mean error, and its root-mean-square error in a change, were: density 1% low and 5% (45 cases); Young's modulus 18% low and 21% (29 cases); index 1% high and 3% (34 cases); dielectric constant κ 3% low and 37% (76 cases); Tauc gap 13% low and 23% (31 cases, and 1 with no value). Over amorphous materials of all sorts, they were 1% high and 2% for 50 bond lengths, and 1% high and 13% for 53 coordination numbers. No formation energy or thermal conductivity was compared.", "properties": {"density": {"bar": "met", "least_change_taken_as_resolved": "12%"}, "Young's modulus": {"bar": "missed, with an error in a change of 21% (23% among films), against a bar of 11% and 64% for predicting no change", "least_change_taken_as_resolved": "26%"}, "refractive index": {"bar": "missed, with an error in a change of 4.1% among films, against a bar of 3.5% and 19% for predicting no change", "least_change_taken_as_resolved": "7%"}, "dielectric constant κ": {"bar": "missed, with an error in a change of 37% (45% among films), against a bar of 15% and 90% for predicting no change", "least_change_taken_as_resolved": "57%"}, "Tauc gap": {"bar": "missed, with an error in a change of 23%, against a bar of 9% and 39% for predicting no change", "least_change_taken_as_resolved": "26%"}, "mean bond length": {"bar": "missed, with an error in a change of 2.7% among films, against a bar of 2% and 22% for predicting no change", "least_change_taken_as_resolved": "4%"}, "mean coordination number": {"bar": "missed, with an error in a change of 13% (15% among films), against a bar of 10% and 69% for predicting no change", "least_change_taken_as_resolved": "17%"}}}, "atoms_in_the_cell": {"Hf": 23, "O": 65, "Si": 8, "Y": 2}, "density_g_per_cm3": 7.388, "youngs_modulus_gpa": 125.724, "mean_coordination": 5.727, "mean_bond_length_angstrom": 2.029, "formation_energy_ev_per_atom": -3.533, "static_dielectric_constant": 13.755, "refractive_index": 1.938, "tauc_gap_ev": 5.544, "bulk_modulus_gpa": 114.057, "shear_modulus_gpa": 47.757, "electronic_dielectric_constant": 3.663, "hse06_gap_between_levels_at_gamma_ev": 5.473, "failures": [], "structure_from_the_learned_potential": {"cubic_cell_side_angstrom": 10.786, "positions_angstrom": {"Hf": [[3.818, 1.695, 3.588], [5.578, 0.824, 6.928], [4.35, 9.022, 4.998], [6.229, 6.524, 5.636], [7.298, 0.576, 3.983], [6.034, 3.633, 0.754], [4.025, 3.736, 9.358], [8.841, 6.477, 8.017], [0.999, 2.461, 9.239], [0.87, 8.221, 6.577], [8.971, 6.847, 3.956], [3.344, 3.75, 6.148], [6.518, 9.247, 1.829], [0.176, 4.569, 6.464], [6.076, 3.739, 4.027], [6.842, 3.999, 7.568], [8.909, 9.624, 5.96], [4.274, 0.463, 10.133], [3.597, 8.07, 0.286], [9.83, 9.667, 1.958], [9.481, 3.688, 3.797], [9.19, 6.301, 0.868], [9.08, 9.31, 9.456]], "O": [[10.71, 6.471, 7.245], [7.785, 2.61, 3.797], [5.35, 2.561, 2.454], [2.615, 2.04, 5.188], [0.681, 10.029, 3.145], [7.635, 7.841, 5.229], [9.472, 0.81, 1.622], [8.974, 7.235, 9.821], [4.825, 9.824, 0.714], [10.287, 2.926, 5.536], [4.694, 6.962, 4.297], [3.907, 3.917, 4.115], [2.559, 1.961, 2.097], [4.148, 10.451, 6.257], [2.981, 1.925, 9.469], [8.585, 8.421, 7.636], [9.168, 0.516, 4.778], [10.112, 8.075, 5.124], [7.531, 5.264, 4.534], [2.506, 7.629, 7.46], [8.229, 9.6, 3.184], [10.686, 5.394, 0.026], [6.917, 6.102, 7.512], [8.164, 9.145, 0.54], [6.952, 0.522, 1.725], [8.91, 4.53, 7.402], [0.596, 2.534, 0.4], [4.709, 2.683, 7.45], [7.905, 2.825, 0.754], [7.388, 1.994, 7.698], [0.26, 2.684, 3.053], [2.012, 5.181, 5.445], [5.593, 1.74, 4.868], [4.894, 7.709, 6.712], [2.011, 4.327, 9.789], [5.692, 9.774, 3.638], [10.02, 7.582, 2.213], [7.408, 7.263, 2.468], [9.132, 5.103, 2.443], [5.283, 7.446, 1.31], [4.329, 4.603, 0.277], [9.832, 2.438, 8.702], [10.196, 5.383, 4.727], [1.614, 3.408, 7.378], [3.882, 5.316, 7.8], [2.245, 8.382, 4.789], [0.895, 0.504, 8.98], [8.268, 0.683, 10.029], [9.012, 10.747, 7.854], [5.59, 4.457, 5.92], [7.0, 10.52, 5.873], [0.267, 10.106, 6.226], [4.34, 7.459, 9.354], [5.403, 10.744, 8.687], [2.574, 9.671, 10.171], [10.706, 9.64, 0.027], [2.648, 8.205, 2.295], [6.16, 4.098, 9.33], [2.209, 6.66, 0.303], [5.766, 5.046, 2.473], [7.204, 5.611, 0.501], [1.721, 4.517, 1.756], [0.32, 8.811, 8.602], [3.174, 10.445, 3.702], [5.219, 2.104, 10.552]], "Si": [[1.272, 2.876, 1.792], [1.495, 5.243, 0.232], [3.919, 6.991, 7.872], [8.147, 1.258, 0.835], [2.086, 9.264, 3.36], [1.057, 9.857, 9.619], [6.358, 6.311, 1.688], [8.659, 1.388, 8.534]], "Y": [[2.92, 5.905, 3.563], [0.535, 1.062, 4.951]]}}, "structure_relaxed_by_dft": {"cubic_cell_side_angstrom": 10.763, "positions_angstrom": {"Hf": [[3.829, 1.688, 3.582], [5.575, 0.826, 6.908], [4.343, 9.013, 4.984], [6.21, 6.51, 5.625], [7.289, 0.586, 3.965], [6.018, 3.621, 0.753], [4.015, 3.719, 9.337], [8.811, 6.463, 8.006], [1.003, 2.451, 9.207], [0.866, 8.189, 6.572], [8.959, 6.824, 3.946], [3.324, 3.747, 6.123], [6.498, 9.232, 1.824], [0.151, 4.549, 6.462], [6.073, 3.732, 4.023], [6.789, 3.992, 7.548], [8.882, 9.592, 5.932], [4.258, 0.452, 10.1], [3.583, 8.063, 0.296], [9.805, 9.649, 1.957], [9.474, 3.666, 3.785], [9.159, 6.29, 0.867], [9.051, 9.294, 9.43]], "O": [[10.68, 6.446, 7.237], [7.772, 2.608, 3.777], [5.359, 2.542, 2.454], [2.619, 2.028, 5.184], [0.67, 10.009, 3.152], [7.621, 7.821, 5.211], [9.457, 0.82, 1.639], [8.958, 7.233, 9.807], [4.806, 9.817, 0.722], [10.264, 2.904, 5.522], [4.689, 6.966, 4.279], [3.894, 3.885, 4.088], [2.579, 1.935, 2.077], [4.129, 10.435, 6.253], [2.976, 1.901, 9.41], [8.565, 8.397, 7.61], [9.151, 0.517, 4.764], [10.102, 8.038, 5.11], [7.519, 5.245, 4.531], [2.499, 7.607, 7.469], [8.205, 9.577, 3.19], [10.651, 5.372, 0.017], [6.89, 6.083, 7.496], [8.144, 9.132, 0.548], [6.947, 0.527, 1.717], [8.879, 4.517, 7.376], [0.601, 2.499, 0.389], [4.73, 2.705, 7.437], [7.904, 2.847, 0.756], [7.372, 1.998, 7.67], [0.282, 2.666, 3.051], [2.01, 5.174, 5.425], [5.588, 1.751, 4.873], [4.881, 7.695, 6.698], [2.01, 4.309, 9.766], [5.672, 9.788, 3.623], [9.989, 7.57, 2.208], [7.393, 7.251, 2.464], [9.12, 5.096, 2.446], [5.259, 7.44, 1.322], [4.324, 4.609, 0.279], [9.818, 2.448, 8.661], [10.174, 5.358, 4.725], [1.615, 3.405, 7.364], [3.888, 5.307, 7.802], [2.24, 8.376, 4.797], [0.876, 0.495, 8.939], [8.259, 0.7, 10.009], [8.981, 10.72, 7.833], [5.545, 4.473, 5.889], [6.978, 10.494, 5.856], [0.253, 10.07, 6.218], [4.356, 7.46, 9.35], [5.424, 10.723, 8.672], [2.568, 9.654, 10.144], [10.677, 9.63, 0.032], [2.638, 8.186, 2.293], [6.161, 4.074, 9.327], [2.198, 6.649, 0.302], [5.751, 5.036, 2.476], [7.18, 5.606, 0.499], [1.721, 4.489, 1.739], [0.31, 8.776, 8.586], [3.165, 10.423, 3.693], [5.191, 2.099, 10.533]], "Si": [[1.283, 2.844, 1.78], [1.485, 5.23, 0.225], [3.92, 6.981, 7.873], [8.142, 1.276, 0.835], [2.074, 9.242, 3.364], [1.046, 9.834, 9.595], [6.333, 6.304, 1.691], [8.643, 1.392, 8.506]], "Y": [[2.933, 5.871, 3.532], [0.546, 1.044, 4.957]]}}, "run_times": ["melt and quench on the learned potential PET-MAD-S 1.6 (with VASP's single points, to correct its pressure), 6 runs (98 to 100 atoms): 7,591 to 13,058 s each on 4 vCPUs (AMD EPYC).", "r²SCAN+rVV10 relaxation in VASP, 6 runs (98 to 100 atoms): 317 to 893 s each on 16 vCPUs (AMD EPYC).", "r²SCAN response to a field in VASP, 4 runs (98 to 100 atoms): 1,203 to 2,006 s each on 16 vCPUs (AMD EPYC).", "r²SCAN+rVV10 force constants in VASP, 4 runs (98 to 100 atoms): 655 to 904 s each on 16 vCPUs (AMD EPYC, Intel Xeon).", "r²SCAN+rVV10 elastic constants in VASP, 6 runs (98 to 100 atoms): 799 to 1,896 s each on 16 vCPUs (AMD EPYC, Intel Xeon).", "HSE06 levels in VASP, 4 runs (98 to 100 atoms): 154 to 293 s each on 16 vCPUs (AMD EPYC, Intel Xeon).", "r²SCAN optical spectrum in VASP, 4 runs (98 to 100 atoms): 475 to 933 s each on 16 vCPUs (AMD EPYC, Intel Xeon)."]}